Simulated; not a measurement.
{"formula": "Ti4C3", "space_group": "R-3m", "property": "relaxed structure and formation energy", "method": {"name": "r²SCAN", "program": "dft", "known_error": "On alloys and other crystals with few anions or none in our tests, it missed measured formation enthalpies by 0.05 eV per atom and volumes by 1.5% on average. Its competing phases and elements may have used any of our builds. Put on one zero, their energies agreed within 0.13 meV per atom in nine of ten, but about one magnetic run in fifty ended in another state."}, "notes": ["A learned potential took the relaxation's first steps, and DFT finished it. No distortion of lower symmetry was looked for, except any that an order of spins or orbitals brings, so the crystal may be unstable against one.", "The hull is built from a list of measured and predicted phases of these elements, in the same method. Most of those were relaxed by a learned potential and then loosely by DFT, which in a few left the potential's cell as it was.", "In our tests the cohesive energies of 22 transition metals missed by 0.4 eV per atom on average, and a compound carries its elements' errors in proportion.", "The states at the Fermi level are averaged over about 0.1 eV.", "A label such as Ti1 counts that element's sites, in the structure's order.", "The formation energy is relative to ω-Ti (lower in r²SCAN than its usual form) and graphite.", "Our list of phases has no other structure of this formula, so none was compared."], "structure": {"cell": {"a": 3.074, "c": 29.578}, "sites": [["Ti", "6c", 0, 0, 0.1223], ["Ti", "6c", 0, 0, 0.2927], ["C", "3a", 0, 0, 0], ["C", "6c", 0, 0, 0.4195]], "relaxed_in": "r²SCAN", "before_relaxation": {"source": "a calculated one from the Open Quantum Materials Database", "space_group": "R-3m", "cell": {"a": 3.081, "c": 29.511}, "sites": [["Ti", "6c", 0, 0, 0.1226], ["Ti", "6c", 0, 0, 0.2926], ["C", "3a", 0, 0, 0], ["C", "6c", 0, 0, 0.4194]]}}, "values": {"formation_energy_eV_per_atom": -0.889, "energy_above_hull_meV_per_atom": 57, "cohesive_energy_eV_per_atom": 6.83, "band_gap_eV": 0.0, "states_at_fermi_level_per_eV_per_atom": 0.38, "unenhanced_sommerfeld_coefficient_mJ_per_K2_per_mol_of_atoms": 0.89, "density_g_per_cm3": 4.68, "volume_Å3_per_atom": 11.53, "magnetic_order": "none", "list_of_orders": [{"order": "no moments", "energy_meV_per_magnetic_atom": 0}, {"order": "spins opposed in all of the Ti1–Ti1 pairs at 7.23 Å (0.2 μB on Ti)", "energy_meV_per_magnetic_atom": 7.4}], "dimensions_of_bonding": 3, "is_polar": false, "nearest_neighbours_Å": {"Ti–C": 2.07}, "neighbours": {"Ti1": "3 C at 2.07 Å and 12 Ti (3 at 3.00, 6 at 3.07 and 3 at 3.17 Å)", "Ti2": "6 C (3 at 2.14 and 3 at 2.23 Å) and 12 Ti (3 at 2.99, 3 at 3.00 and 6 at 3.07 Å) [TiC₆ octahedron]", "C1": "6 Ti at 2.14 Å", "C2": "6 Ti (3 at 2.07 and 3 at 2.23 Å)"}, "lowest_mixture_of_other_formulas": [{"formula": "Ti6C5", "space_group": "C2/m", "share_of_atoms": 0.524, "formation_energy_eV_per_atom": -0.984, "structure_is_from": "Alexandria"}, {"formula": "Ti3C2", "space_group": "Fddd", "share_of_atoms": 0.476, "formation_energy_eV_per_atom": -0.903, "structure_is_from": "Alexandria"}], "energy_above_that_mixture_meV_per_atom": 57}, "notes_on_the_results": {"notes": ["Through its 3 C, Ti1 shares edges with 3 Ti, and corners with 9 Ti (Ti–C–Ti 96 to 174°). Through its 6 C, Ti2 shares edges with 12 Ti, and corners with 6 Ti (Ti–C–Ti 174 to 180°).", "This is the lowest state found from 11 collinear starts. The list's distances and energies, per magnetic atom, are from rougher runs with fewer k-points, on the structure relaxed from parallel spins. The atoms that count as magnetic here are half of the Ti."]}, "run_times": {"relaxation_and_ground_state": ["The learned potential PET-MAD, first guess at the structure, which DFT may not use (7 atoms): 13 s on 4 vCPUs (AMD EPYC).", "r²SCAN single point, 10 runs: from 5 s (7 atoms, 432 k-points, light settings) to 24 s (14 atoms, 256 k-points, spin-polarised, light settings) on 4 vCPUs (AMD EPYC), summing to 2.0 min.", "r²SCAN single point, 5 runs (spin-polarised, light settings): from 12 s (14 atoms, 216 k-points) to 23 s (28 atoms, 128 k-points) on 16 vCPUs (AMD EPYC), summing to 77 s.", "r²SCAN relaxation (7 atoms, 432 k-points, 6 steps): 11 s on 4 vCPUs (AMD EPYC).", "r²SCAN single point with band energies (7 atoms, 675 k-points, bands at 276 k-points): 13 s on 4 vCPUs (AMD EPYC).", "Together these used 31 vCPU-minutes."]}}